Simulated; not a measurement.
{"formula": "EuNi2Sb2", "space_group": "I4/mmm", "property": "altermagnetism and spin splitting", "method": {"name": "r²SCAN", "program": "dft", "known_error": "Its classing of a given order agreed with a second analysis for all 137 antiferromagnets in our tests, so it is as sure as the calculated order and structure."}, "notes": ["The values leave out spin–orbit coupling.", "The remaining notes are on the crystal's structure and ground state.", "A real form can lie above another if it is made at high pressure or temperature. DFT can also misrank two forms, as r²SCAN puts rutile above anatase, and hcp Co above bcc.", "r²SCAN puts Eu's filled 4f levels too high, which narrows the gap of a compound of divalent Eu or closes it, and its volume can be 5% too small.", "r²SCAN can choose the wrong magnetic order in a metal."], "caution": "The crystal's structure or ground state is in some doubt; see the notes after the results.", "values": {"is_altermagnet": false, "largest_spin_moment_within_a_sphere_μB": 6.84}, "structure": {"cell": {"a": 4.378, "c": 10.713}, "sites": [["Eu", "2a", 0, 0, 0], ["Ni", "4d", 0, 0.5, 0.25], ["Sb", "4e", 0, 0, 0.3621]], "relaxed_in": "r²SCAN", "starting_structure": "a calculated one from the Materials Project"}, "ground_state": {"method": "r²SCAN", "program": "dft", "energy_above_hull_meV_per_atom": 24, "magnetic_order": "antiferromagnetic"}, "notes_on_the_results": {"notes": ["In the calculated order, spins are parallel out to 4.38 Å, and opposed in 2/3 of the Eu–Eu pairs at 6.19 Å and in 4/5 at 8.75 Å. The real crystal's pattern can be another.", "It isn't an altermagnet, since a translation takes one spin's atoms to the other's, which makes the two spins' bands the same at every k-point. None of the orders that were searched is one.", "The remaining notes are on the crystal's structure and ground state.", "The crystal lies 24 meV per atom above another structure of this formula, one built by analogy with a form of PrNi₂Sb₂, in space group P4/nmm.", "Spin–orbit coupling takes the ground state's density of states at the Fermi level from 0.56 to 0.68 per eV per atom."]}}